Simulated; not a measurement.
{"film": "amorphous Ga–Zn oxide (Ga:Zn = 1:2)", "defect": "one added H", "series": "Added H atoms in amorphous Ga–Zn oxide (Ga:Zn = 1:2), from site to site", "method": "Plane-wave PAW DFT in our DFT code, at the one k-point (¼, ¼, ¼) and at the film's own fixed lattice. r²SCAN found the structures, with the middle of a smooth cutoff at 330 eV in the searches and then at 540 eV. HSE06, DD-PBE0 and HISS are single points at those structures, at 510 eV. DD-PBE0 has 1/ε∞ = 0.302 of exact exchange, by the film's calculated ε∞, and HISS is a double range-separated hybrid. An even number of electrons was relaxed without spin, and then tested for a lower magnetic state in r²SCAN, but in the hybrids only at saddles with a narrow gap. \"HSE06, relaxed\" is no single point, but has each structure converged again in HSE06. At each charge DFT relaxed starting structures about the site, and for a full shell that stayed there a learned potential proposed more. The lowest form at the site was taken, which needn't be the lowest in the cell. Where hops were searched, it then settled, step by step, into any lower minimum that it reaches with its electrons kept, either over less than 0.2 eV or, if that minimum is no hop away, by a way no higher than its lowest hop. Values are for the settled form unless they say otherwise. H was searched throughout one sphere, of radius 3.5 Å about an O, so its forms lie at different places. At +1 it's a hydroxyl. At −1 it was searched as H⁻ on metal, and separately as a hydroxyl beside two electrons that metals trap within 4.2 Å of the H, and a level takes the lower of those in each method unless it says otherwise. That second search mostly began by drawing two metals together as the O between them made way. It had no learned potential, hops or settling, so how fast its form arises is unknown, and charge 0 wasn't started from it. A hop moves an O or H by over 1.5 Å to another site, or changes what an H is bonded to. It keeps any trapped electrons at every minimum and saddle on its way, and in r²SCAN has a barrier back of at least 0.15 eV. Its barrier is r²SCAN's highest saddle over the start, with no zero-point energy or correction for images. Where it has several, those within 0.1 eV of that one were tested too, and some lower ones, as where its prefactor is large. Its rate adds the waiting time over any of them that lengthens the wait by a quarter or more in some method. An untested one may still be the slowest. A rate is along that one way, and counts no time in any minimum but the start. A hop's end may fall further. A single hop may be undone, so these aren't the activation energies of diffusion. Climbing-image nudged elastic bands (NEBs) ran towards the likeliest neighbouring minima. A saddle was sought at each hump, and any that converged was relaxed down both sides, until saddles, or NEBs with no hump, joined the two ends, or a few rounds had run. The lowest hops found are given, with each sort of end in turn. Rates are from harmonic transition-state theory with quantum modes and no thermal expansion, times Skodje and Truhlar's tunnelling factor for a parabolic barrier. A prefactor is one saddle's rate divided by exp(−barrier/kT), so it includes the zero-point energy, which the barrier leaves out. Every method's rate has r²SCAN's prefactor, in which any other mode within 15 cm⁻¹ of zero counts as 15. The modes are the whole cell's, at the lower cutoff. Structures and charges are r²SCAN's. In, Ga and Zn count as bonded to O within 2.65, 2.35 and 2.5 Å, and to H within 2.45, 2.2 and 2.25. A bond to O is broken or made if it passes that by 0.15 Å on both sides. Coordinates are in Å from the O, the vacant site, the H or the middle of two H.", "film's_making": "The film is modelled by 7 cubic, periodic and stoichiometric cells of 156 atoms, with no surface and no hydrogen of their own. A learned potential cooled each from a melt, at 30 K/ps from 1,900 to 700 K, at no pressure. Most compositions were cooled more slowly, but those like this one then tend to crystallise. 1 more of this film's cells was dropped for beginning to crystallise. r²SCAN relaxed the cells to zero pressure, though a cube keeps a shear stress of about 1 GPa, and aged them: it put a vacancy (neutral, and +2) or a proton at each O, or a hydride beside each metal atom, relaxed, undid that and relaxed again, and kept any form that was over 0.04 eV lower with no O–O or metal–metal bond. A wider search can still find lower ones. A sputtered or ALD film isn't made so, and its structure may differ.", "known_errors": "At 34 sites r²SCAN's search was repeated with twice the effort and another seed. Of their 50 lowest barriers, 37 stayed within 0.05 eV. The rest moved by a median of 24%, and three several-fold, mostly as the defect began in another form. At the full cutoff and with opposite finite differences, 12 hops' r²SCAN prefactors moved by 0.08 of a decade (root mean square; 20%), but the harmonic approximation itself wasn't tested. Converged again in cells eight times as large, in r²SCAN at the lower cutoff, 61 barriers moved by 0.10 eV (root mean square; 12% of their mean), and most where the defect rearranges the film widely. Nine more had saddles whose filled level lay over r²SCAN's conduction edge or within 0.3 eV of it, and at least four of those ionised. Even with their electrons kept at the defect, the nine fell by 25% on average (17% in HSE06 at those structures), and two by over 75%. At the same structures, 31 r²SCAN barriers differed in VASP by 0.05 eV (root mean square; 6%). Against the RPA at the same structures, 36 barriers of defects with H were on average 12% lower in r²SCAN, and 7 to 8% in HSE06 and DD-PBE0, while HISS's scattered by 12%. For 24 of bare vacancies, the root mean square difference was 5% in HSE06 and DD-PBE0, 10% in r²SCAN and 14% in HISS. ", "lab_check": "We found no measurement of single hops in a film, or of H⁻'s, so only H⁺'s long-range diffusion was tested. For H⁺ in crystalline In₂O₃, HSE06's diffusivity at 450 °C was 6 times the measured one, within our bar of 30 times, but its activation energy was 44% (0.21 eV) too high, which misses our bar of 25%. In amorphous InGaZnO₄, HSE06's diffusivity (a geometric mean of eight cells) was off from four measured ones by a factor of 12 (from the logarithms' root mean square), within the bar of 30, being about 12 times too low at 100 °C and 19 times too high at 400. Its activation energy was 54% (0.44 eV) over the slope through those four, which misses the bar of 25%, and the other methods' were 46 to 68% over. The search was widened after the first comparison, in which HSE06 had a factor of 14 and 61%. The four are from one study, by way of a later paper's figure, of films rich in H whose ratio we took to be 1:1:1, and don't lie on one line: deuterium's slope up to 200 °C is 0.89 eV, and H's from 300 °C is 1.29. In crystalline ZnO, where we set no bar as measured slopes disagree, HSE06's diffusivity at 300 °C was about 85 times two measured ones, which traps may lower. Models of films' anneals and transistors' drift that were built on like calculations have missed their tests against measurements.", "cell": {"atoms": "Ga24 Zn48 O84", "side_Å": 12.67, "film's_density_g/cm³": 5.14}, "site": "cell 5, site 116, an O that was chosen at random, apart from its cell's others", "charges": [{"charge": "+1", "start": {"hydrogen_is": "a hydroxyl", "hydrogen": [{"nearest_O_Å": 0.973, "next_O_Å": 2.35, "between_those_O_Å": 3.25, "nearest_O's_metals": "Ga at 1.94 Å (5 O), Ga at 2.03 Å (6 O), Zn at 2.10 Å (4 O)", "Bader_charge_e": 0.62}]}, "search": "15 relaxations at neighbouring places, 25 NEBs and 35 saddles", "hops": [{"hop": "the proton moves to another O", "saddles_on_the_way": 2, "H_moves_Å": [1.63], "film's_change": {"furthest_move": "O by 0.60 Å", "move_over_0.5_Å": "1 O and 1 Ga", "bonds_broken": "1 Ga–O and 1 Zn–O", "bonds_made": "1 Zn–O"}, "saddle": {"its_unstable_mode_moves_most": "H", "hydrogen": [{"nearest_O_Å": 1.181, "next_O_Å": 1.25, "between_those_O_Å": 2.41, "nearest_O's_metals": "Ga at 1.82 Å (4 O), Zn at 2.01 Å (4 O)", "Bader_charge_e": 0.62}], "atoms_within_3.5_Å_of_the_moving_H_xyz": "H 0.00 0.00 0.00; O -0.78 -0.89 -0.09; O 0.94 0.74 0.35; Ga 0.50 -2.06 -0.64; Zn -1.11 -0.70 1.88; Zn -0.62 2.28 0.76; Zn 1.98 -0.23 1.74; Ga 2.30 1.16 -0.81; O -1.88 1.05 1.63; O -0.72 2.47 -1.16; O 2.12 -1.91 0.28; O 0.45 -0.44 3.00; O 1.26 -1.73 -2.29; O 1.74 1.21 -2.55; Zn -3.41 0.65 0.42", "imaginary_wavenumber_cm⁻¹": 674}, "end": {"hydrogen_is": "a hydroxyl", "hydrogen": [{"nearest_O_Å": 0.983, "next_O_Å": 1.81, "between_those_O_Å": 2.71, "nearest_O's_metals": "Ga at 1.88 Å (4 O), Zn at 2.03 Å (5 O), Zn at 2.48 Å (5 O)", "Bader_charge_e": 0.62}]}, "end_over_the_start_eV": {"r²SCAN": 0.08, "HSE06": 0.06, "DD-PBE0": 0.04, "HISS": 0.02, "HSE06, relaxed": 0.06}, "barrier_eV": {"r²SCAN": 0.34, "HSE06": 0.34, "DD-PBE0": 0.35, "HISS": 0.38, "HSE06, relaxed": 0.34}, "barrier's_range_across_methods": {"eV": 0.04, "percent_of_their_mean": 10}, "zero-point_change_eV": -0.11, "other_saddles_that_slow_it": [{"over_r²SCAN's_highest_eV": {"r²SCAN": -0.18, "HSE06": -0.17, "DD-PBE0": -0.18, "HISS": -0.2}, "imaginary_wavenumber_cm⁻¹": 58, "zero-point_change_eV": -0.01, "prefactor_THz": {"100 °C": 9.3, "250 °C": 9.5, "400 °C": 9.6}}], "rates": {"100 °C": {"prefactor_THz": 260.0, "log10_of_the_rate_per_second": {"r²SCAN": 9.7, "HSE06": 9.7, "DD-PBE0": 9.6, "HISS": 9.3, "HSE06, relaxed": 9.7}, "range_in_decades": 0.5, "H's_rate_over_D's": 3.5}, "250 °C": {"prefactor_THz": 91.0, "log10_of_the_rate_per_second": {"r²SCAN": 10.6, "HSE06": 10.6, "DD-PBE0": 10.5, "HISS": 10.3, "HSE06, relaxed": 10.6}, "range_in_decades": 0.3, "H's_rate_over_D's": 2.4}, "400 °C": {"prefactor_THz": 52.0, "log10_of_the_rate_per_second": {"r²SCAN": 11.0, "HSE06": 11.0, "DD-PBE0": 11.0, "HISS": 10.8, "HSE06, relaxed": 11.0}, "range_in_decades": 0.2, "H's_rate_over_D's": 2.0}}, "notes": ["Its rates, and H's over D's (in r²SCAN), count the other saddle given too, while the barrier and the prefactor beside them are those of r²SCAN's highest alone. A height over it is from single points at both saddles, as the search left them, with spin tested only at a narrow gap. Relaxed HSE06 takes HSE06's."]}, {"hop": "the proton moves to another O", "saddles_on_the_way": 2, "H_moves_Å": [2.48], "film's_change": {"furthest_move": "Zn by 1.55 Å", "move_over_0.5_Å": "2 Zn", "bonds_broken": "2 Zn–O", "bonds_made": "4 Zn–O"}, "saddle": {"its_unstable_mode_moves_most": "H", "hydrogen": [{"nearest_O_Å": 1.208, "next_O_Å": 1.24, "between_those_O_Å": 2.37, "nearest_O's_metals": "Ga at 1.88 Å (5 O), Zn at 2.06 Å (4 O), Ga at 2.09 Å (6 O)", "Bader_charge_e": 0.62}], "atoms_within_3.5_Å_of_the_moving_H_xyz": "H 0.00 0.00 0.00; O 0.54 0.64 0.87; O -0.70 -0.96 -0.37; Ga -0.50 -0.94 1.75; Zn -2.41 0.15 -0.45; Ga 2.30 -0.04 0.96; O -2.07 0.36 1.50; Zn 0.05 -1.66 -2.05; O 1.36 -1.74 1.51; O 0.83 0.04 -2.76; O -1.82 1.37 -1.80; Zn 0.93 2.62 1.28; O 3.01 -0.05 -0.78; Zn -1.91 -2.66 -0.11; Ga -0.86 0.70 -3.17; O -1.52 -2.52 1.73", "imaginary_wavenumber_cm⁻¹": 984}, "end": {"hydrogen_is": "a hydroxyl", "hydrogen": [{"nearest_O_Å": 0.975, "next_O_Å": 1.95, "between_those_O_Å": 2.79, "nearest_O's_metals": "Ga at 2.00 Å (6 O), Zn at 2.03 Å (5 O), Zn at 2.13 Å (4 O)", "Bader_charge_e": 0.6}]}, "end_over_the_start_eV": {"r²SCAN": 0.08, "HSE06": 0.09, "DD-PBE0": 0.09, "HISS": 0.08, "HSE06, relaxed": 0.09}, "barrier_eV": {"r²SCAN": 0.67, "HSE06": 0.69, "DD-PBE0": 0.71, "HISS": 0.72, "HSE06, relaxed": 0.69}, "barrier's_range_across_methods": {"eV": 0.06, "percent_of_their_mean": 9}, "zero-point_change_eV": -0.1, "rates": {"100 °C": {"prefactor_THz": 700.0, "log10_of_the_rate_per_second": {"r²SCAN": 5.9, "HSE06": 5.6, "DD-PBE0": 5.2, "HISS": 5.1, "HSE06, relaxed": 5.6}, "range_in_decades": 0.8, "H's_rate_over_D's": 4.8}, "250 °C": {"prefactor_THz": 220.0, "log10_of_the_rate_per_second": {"r²SCAN": 7.9, "HSE06": 7.7, "DD-PBE0": 7.5, "HISS": 7.4, "HSE06, relaxed": 7.7}, "range_in_decades": 0.6, "H's_rate_over_D's": 3.0}, "400 °C": {"prefactor_THz": 120.0, "log10_of_the_rate_per_second": {"r²SCAN": 9.1, "HSE06": 9.0, "DD-PBE0": 8.8, "HISS": 8.7, "HSE06, relaxed": 8.9}, "range_in_decades": 0.4, "H's_rate_over_D's": 2.4}}}, {"hop": "the proton moves to another O", "saddles_on_the_way": 1, "H_moves_Å": [1.97], "film's_change": {"furthest_move": "Zn by 0.67 Å", "move_over_0.5_Å": "1 Zn and 1 Ga", "bonds_broken": "1 Ga–O and 2 Zn–O", "bonds_made": "2 Zn–O"}, "saddle": {"its_unstable_mode_moves_most": "H", "hydrogen": [{"nearest_O_Å": 1.126, "next_O_Å": 1.32, "between_those_O_Å": 2.41, "nearest_O's_metals": "Ga at 1.92 Å (5 O), Ga at 1.95 Å (5 O), Zn at 2.01 Å (4 O)", "Bader_charge_e": 0.63}], "atoms_within_3.5_Å_of_the_moving_H_xyz": "H 0.00 0.00 0.00; O 1.07 -0.29 0.20; O -1.32 0.03 0.04; Ga 0.47 -2.14 0.20; Zn -1.20 1.89 0.64; Zn -1.54 -0.62 -1.79; Zn 1.19 0.16 2.16; O -0.07 -1.92 -1.61; O 0.47 1.93 1.82; Ga 2.90 -0.61 -0.27; Zn -2.72 -0.88 0.99; O 0.82 -1.87 2.39; O -1.11 0.67 -3.10; O 2.29 -2.55 0.16", "imaginary_wavenumber_cm⁻¹": 613}, "end": {"hydrogen_is": "a hydroxyl", "hydrogen": [{"nearest_O_Å": 1.003, "next_O_Å": 1.59, "between_those_O_Å": 2.59, "nearest_O's_metals": "Zn at 1.96 Å (4 O), Zn at 2.01 Å (4 O), Zn at 2.02 Å (4 O)", "Bader_charge_e": 0.62}]}, "end_over_the_start_eV": {"r²SCAN": 0.52, "HSE06": 0.5, "DD-PBE0": 0.5, "HISS": 0.52, "HSE06, relaxed": 0.44}, "barrier_eV": {"r²SCAN": 0.73, "HSE06": 0.73, "DD-PBE0": 0.76, "HISS": 0.82, "HSE06, relaxed": 0.73}, "barrier's_range_across_methods": {"eV": 0.09, "percent_of_their_mean": 12}, "zero-point_change_eV": -0.12, "rates": {"100 °C": {"prefactor_THz": 410.0, "log10_of_the_rate_per_second": {"r²SCAN": 4.8, "HSE06": 4.7, "DD-PBE0": 4.3, "HISS": 3.6, "HSE06, relaxed": 4.7}, "range_in_decades": 1.2, "H's_rate_over_D's": 3.5}, "250 °C": {"prefactor_THz": 140.0, "log10_of_the_rate_per_second": {"r²SCAN": 7.2, "HSE06": 7.1, "DD-PBE0": 6.8, "HISS": 6.3, "HSE06, relaxed": 7.1}, "range_in_decades": 0.9, "H's_rate_over_D's": 2.6}, "400 °C": {"prefactor_THz": 82.0, "log10_of_the_rate_per_second": {"r²SCAN": 8.5, "HSE06": 8.4, "DD-PBE0": 8.2, "HISS": 7.8, "HSE06, relaxed": 8.4}, "range_in_decades": 0.7, "H's_rate_over_D's": 2.2}}}]}, {"charge": "−1", "start": {"hydrogen_is": "H on metal", "hydrogen": [{"nearest_O_Å": 2.446, "its_metals": "Zn at 1.68 Å (3 O), Zn at 1.70 Å (3 O)", "Bader_charge_e": -0.43}]}, "search": "22 relaxations at neighbouring places, 18 NEBs and 19 saddles", "ionising": "It can give electrons to the conduction band, as it becomes a hydroxyl. In r²SCAN the lowest such way found has its top 1.29 eV over the start. That is only an upper bound, and has no rate, since the band lies well over its true edge at this k-point.", "hops": [{"hop": "H moves among the metals", "saddles_on_the_way": 1, "H_moves_Å": [3.93], "film's_change": {"furthest_move": "Zn by 0.96 Å", "move_over_0.5_Å": "2 Zn and 1 O", "bonds_broken": "1 Zn–O", "bonds_made": "3 Zn–O"}, "saddle": {"its_unstable_mode_moves_most": "H", "hydrogen": [{"nearest_O_Å": 2.263, "its_metals": "Zn at 1.61 Å (3 O), Ga at 1.76 Å (4 O)", "Bader_charge_e": -0.47}], "atoms_within_3.5_Å_of_the_moving_H_xyz": "H 0.00 0.00 0.00; Zn 0.26 -1.57 -0.22; Ga 0.20 1.74 -0.14; O 1.65 0.94 -1.23; Zn -2.23 -0.03 0.49; O -1.35 -1.66 0.94; O -1.67 1.66 -0.27; O 0.54 1.71 1.71; Zn 0.58 0.05 -2.58; O 0.24 -1.77 -2.15; O 1.72 -2.64 0.60; Zn -0.42 -1.74 2.72; Zn 3.24 0.12 -0.55; O 0.30 3.07 -1.55", "imaginary_wavenumber_cm⁻¹": 120}, "end": {"hydrogen_is": "H on metal", "hydrogen": [{"nearest_O_Å": 2.48, "its_metals": "Zn at 1.62 Å (3 O), Zn at 1.81 Å (4 O)", "Bader_charge_e": -0.44}]}, "end_over_the_start_eV": {"r²SCAN": 0.07, "HSE06": 0.15, "DD-PBE0": 0.22, "HISS": 0.37, "HSE06, relaxed": 0.15}, "barrier_eV": {"r²SCAN": 0.74, "HSE06": 0.74, "DD-PBE0": 0.77, "HISS": 0.82, "HSE06, relaxed": 0.75}, "barrier's_range_across_methods": {"eV": 0.08, "percent_of_their_mean": 11}, "zero-point_change_eV": -0.03, "rates": {"100 °C": {"prefactor_THz": 24.0, "log10_of_the_rate_per_second": {"r²SCAN": 3.3, "HSE06": 3.3, "DD-PBE0": 3.0, "HISS": 2.3, "HSE06, relaxed": 3.3}, "range_in_decades": 1.1, "H's_rate_over_D's": 1.1}, "250 °C": {"prefactor_THz": 24.0, "log10_of_the_rate_per_second": {"r²SCAN": 6.2, "HSE06": 6.2, "DD-PBE0": 6.0, "HISS": 5.4, "HSE06, relaxed": 6.2}, "range_in_decades": 0.8, "H's_rate_over_D's": 1.1}, "400 °C": {"prefactor_THz": 25.0, "log10_of_the_rate_per_second": {"r²SCAN": 7.8, "HSE06": 7.8, "DD-PBE0": 7.6, "HISS": 7.2, "HSE06, relaxed": 7.8}, "range_in_decades": 0.6, "H's_rate_over_D's": 1.1}}}, {"hop": "from H on metal to a hydroxyl", "saddles_on_the_way": 1, "H_moves_Å": [1.62], "film's_change": {"furthest_move": "Zn by 0.52 Å", "move_over_0.5_Å": "1 Zn", "bonds_broken": "1 Zn–O"}, "saddle": {"its_unstable_mode_moves_most": "H", "hydrogen": [{"nearest_O_Å": 1.307, "next_O_Å": 2.74, "between_those_O_Å": 3.26, "nearest_O's_metals": "Ga at 1.86 Å (4 O), Zn at 2.07 Å (4 O), Zn at 2.13 Å (4 O)", "its_metals": "Zn at 1.73 Å (3 O), Zn at 1.90 Å (3 O)", "Bader_charge_e": 0.02}], "atoms_within_3.5_Å_of_the_moving_H_xyz": "H 0.00 0.00 0.00; O 0.26 -1.23 0.34; Zn -1.35 0.54 -0.94; Zn 0.87 1.54 -0.69; Ga 1.09 -0.87 1.96; Zn 1.63 -1.27 -1.29; O 1.88 0.45 -1.93; Zn -1.08 -2.54 -0.54; Zn -1.88 0.28 2.14; O -2.81 0.51 0.30; O -0.07 0.15 2.92; O 1.99 2.36 0.78; O -0.54 2.74 -1.53; O -0.03 -2.33 -2.21; O -1.60 0.13 -2.82; O 2.83 -0.31 1.84", "imaginary_wavenumber_cm⁻¹": 1215}, "end": {"hydrogen_is": "a hydroxyl", "hydrogen": [{"nearest_O_Å": 1.014, "next_O_Å": 2.88, "between_those_O_Å": 2.95, "nearest_O's_metals": "Ga at 1.89 Å (4 O), Zn at 2.19 Å (4 O), Zn at 2.21 Å (4 O)", "Bader_charge_e": 0.41}], "trapped_electrons": {"of_the_highest_filled_level": "Zn with 3 O has 13% (and gains 0.48 e), Zn with 3 O has 11% (and gains 0.31 e)", "closest_of_those_metals": "Zn–Zn at 2.46 Å, against 3.00 in the perfect film"}}, "end_over_the_start_eV": {"r²SCAN": 1.13, "HSE06": 1.28, "DD-PBE0": 1.44, "HISS": 1.72, "HSE06, relaxed": 1.23}, "barrier_eV": {"r²SCAN": 1.33, "HSE06": 1.46, "DD-PBE0": 1.57, "HISS": 1.79, "HSE06, relaxed": 1.46}, "barrier's_range_across_methods": {"eV": 0.46, "percent_of_their_mean": 30}, "zero-point_change_eV": -0.13, "rates": {"100 °C": {"prefactor_THz": 1600.0, "log10_of_the_rate_per_second": {"HSE06": -4.5, "DD-PBE0": -6.0, "HISS": -9.0, "HSE06, relaxed": -4.5}, "range_in_decades": 4.5, "H's_rate_over_D's": 2.4}, "250 °C": {"prefactor_THz": 620.0, "log10_of_the_rate_per_second": {"HSE06": 0.7, "DD-PBE0": -0.3, "HISS": -2.5, "HSE06, relaxed": 0.7}, "range_in_decades": 3.2, "H's_rate_over_D's": 1.9}, "400 °C": {"prefactor_THz": 400.0, "log10_of_the_rate_per_second": {"HSE06": 3.7, "DD-PBE0": 2.8, "HISS": 1.2, "HSE06, relaxed": 3.7}, "range_in_decades": 2.5, "H's_rate_over_D's": 1.7}}, "notes": ["At the saddle, in r²SCAN, the highest filled level lies over the conduction edge or within 0.3 eV of it, so in a larger cell the band may take its electrons.", "At the end, in r²SCAN and HSE06, the highest filled level lies over the conduction edge or within 0.3 eV of it, so in a larger cell the band may take its electrons."]}]}], "note_on_the_runs": "A run of rough relaxations has up to four, with the time of all and the steps of the longest.", "run_times": ["rough r²SCAN relaxations of a search, in our DFT code, 10 runs (157 atoms): 187 to 1,120 s each on 4 vCPUs (AMD EPYC, Intel Xeon).", "rough r²SCAN bands, with their saddles and descents, in our DFT code, 20 runs (157 atoms): 303 to 3,621 s each on 8 vCPUs (AMD EPYC, Intel Xeon).", "rough r²SCAN bands, with their saddles and descents, in our DFT code, 23 runs (157 atoms): 221 to 2,546 s each on 4 vCPUs (AMD EPYC, Intel Xeon).", "r²SCAN saddle search and single point, in our DFT code, 6 runs (157 atoms): 170 to 472 s each on 8 vCPUs (AMD EPYC, Intel Xeon).", "single points in HSE06, DD-PBE0, HISS, with the search for lower states, in our DFT code, 10 runs (157 atoms): 39 to 124 s each on one H100.", "HSE06 saddle search and single point, in our DFT code, 5 runs (157 atoms): 26 to 40 s each on one H100.", "r²SCAN relaxation and single point, in our DFT code, 5 runs (157 atoms): 122 to 349 s each on 8 vCPUs (AMD EPYC, Intel Xeon).", "HSE06 relaxation and single point, in our DFT code, 5 runs (157 atoms): 23 to 32 s each on one H100.", "the whole cell's rough r²SCAN force constants, by finite differences, in our DFT code, 8 runs (157 atoms): 151 to 178 s each on one H100.", "single points in r²SCAN, HSE06, DD-PBE0, HISS, with the search for lower states, in our DFT code, 2 runs (157 atoms): 41 to 50 s each on one H100."]}